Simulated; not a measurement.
{"formula": "K3Na2SnP3", "space_group": "Cmce", "property": "point defect", "of": {"defect": "Na on Sn's site"}, "method": {"name": "DD-RSH-CAM supercell at one k-point, with the atoms held where r²SCAN+rVV10 left them after a search in PBEsol, and corrected for its size", "program": "VASP 6.6.1, with our DFT code for the band gap and the permittivities, and pydefect 0.10.1 for the correction"}, "notes": ["Charges from +3 to −3 were calculated, in a supercell of 72 atoms whose images lie 10.5 Å apart. There, at one mean-value k-point, away from Γ, VASP relaxed 27 defect structures with PBEsol, and then, with r²SCAN+rVV10, the best at each charge that the defect held. A relaxation stops, often at its first step in the second functional, once it is predicted to gain under 4 meV more in the first or 8 meV in the second, and that gain is counted. One that runs out of steps may have up to 50 meV left. The size correction (after Kumagai and Oba) uses a static permittivity of 8.6 to 13.2 by axis.", "Each charge's spin was chosen at a k-point that splits degenerate levels, and in PBEsol unless another came close there, so a higher one may be the true one. This Na has no valence electron left to give once the defect's charge is −3, so at +1 the further holes are on the host's atoms. Only the nearest neighbours are listed, so longer bonds may be left out.", "The remaining notes are on the crystal's structure and ground state.", "The gap in r²SCAN+rVV10 is typically 20 to 30% too narrow, by our tests."], "caution": "Some of these results are doubtful; see the notes after them.", "structure": {"cell": {"a": 19.827, "b": 6.617, "c": 14.904}, "sites": [["K", "8f", 0, 0.2359, 0.1802], ["K", "16g", 0.1673, 0.228, 0.8239], ["Na", "8d", 0.0808, 0, 0], ["Na", "8d", 0.2446, 0, 0], ["Sn", "8d", 0.4114, 0, 0], ["P", "8f", 0, 0.2043, 0.407], ["P", "16g", 0.1583, 0.2205, 0.604]], "relaxed_in": "r²SCAN+rVV10", "starting_structure": "a calculated one from the Materials Project"}, "values": {"host_band_gap_eV": 2.26, "stable_charges": [3, 2, 1, -1, -2, -3], "transition_levels": [{"charges": "+3/+2", "above_valence_band_eV": 0.08, "below_conduction_band_eV": 2.18}, {"charges": "+2/+1", "above_valence_band_eV": 0.76, "below_conduction_band_eV": 1.5}, {"charges": "+1/-1", "above_valence_band_eV": 0.89, "below_conduction_band_eV": 1.37}, {"charges": "-1/-2", "above_valence_band_eV": 1.51, "below_conduction_band_eV": 0.75}, {"charges": "-2/-3", "above_valence_band_eV": 1.87, "below_conduction_band_eV": 0.39}]}, "ground_state": {"method": "r²SCAN+rVV10", "program": "our DFT code", "energy_above_hull_meV_per_atom": 0, "magnetic_order": "none"}, "notes_on_the_results": {"notes": ["VASP then ran DD-RSH-CAM on eight of the defect's structures and on the perfect cell, with the atoms held. Those are the states that were stable in r²SCAN or might become so, and the hybrid hasn't tested any other charge. The valence-band top is the perfect cell's highest level, moved by r²SCAN's step from its k-point to the true top, and the gap of 2.3 eV is DD-RSH-CAM's by our DFT code. These values leave out spin–orbit coupling, which hardly changes the ground state's gap. DD-RSH-CAM's share of exact exchange falls from 100% at short range to 18% at long range, which is the inverse of the crystal's electronic permittivity, and is half way between at 0.4 Å.", "As the Fermi level rises through the gap, the defect's charge goes from +3 to +2, then +1, then −1, then −2, then −3. (+3/+2) lies 0.08 eV above the valence-band top and 2.18 eV below the conduction-band bottom. (+2/+1) lies 0.76 eV above the valence-band top and 1.50 eV below the conduction-band bottom. (+1/−1) lies 0.89 eV above the valence-band top and 1.37 eV below the conduction-band bottom. It takes more than one electron at once (negative U), and there the charge 0 lies 0.31 eV higher. (−1/−2) lies 1.51 eV above the valence-band top and 0.75 eV below the conduction-band bottom. (−2/−3) lies 1.87 eV above the valence-band top and 0.39 eV below the conduction-band bottom.", "Counting from the valence-band top, the study from r²SCAN+rVV10's energies, in HSE06's gap of 1.8 eV, has (+2/+1) at 0.41 eV; (+1/−1) at 0.48 eV; (−1/−2) unsettled at 1.05 eV; (−2/−3) at 1.74 eV. That puts (+2/+1) 1.41 eV, (+1/−1) 1.34 eV and (−2/−3) 0.08 eV below HSE06's conduction-band bottom. That study's energy at a charge of −2 isn't plain r²SCAN's, whose self-interaction tends to spread a carrier. The trapped hole's energy is taken from its orbital, as calculated in the same structure without that carrier.", "At a charge of −3, it has 4 P at 2.87 Å, 3 Na at 3.20 Å, 3 K at 3.32 to 3.48 Å and 1 Sn at 3.35 Å, where Sn had 4 P at 2.54 to 2.61 Å, 3 Na at 3.31 Å, 1 Sn at 3.51 Å and 1 K at 3.65 Å. At a charge of −2, with one unpaired electron and 64% of the atoms' spin on one P, it has 4 P at 2.82 to 2.90 Å, 3 Na at 3.19 to 3.26 Å, 2 K at 3.32 to 3.43 Å and 1 Sn at 3.35 Å, where Sn had 4 P at 2.54 to 2.61 Å, 3 Na at 3.31 Å and 1 Sn at 3.51 Å. At a charge of −1, with two unpaired electrons and 69% of the atoms' spin on two P, it has 4 P at 2.79 to 2.85 Å, 3 Na at 3.25 to 3.29 Å and 1 Sn at 3.36 Å, where Sn had 4 P at 2.54 to 2.61 Å, 3 Na at 3.31 Å and 1 Sn at 3.51 Å. At a charge of +1, it has 4 P at 2.76 to 3.21 Å and 2 Na at 3.21 to 3.29 Å, where Sn had 4 P at 2.54 to 2.61 Å and 2 Na at 3.31 Å, and lies 0.3 Å off the site, and one P atom has moved 3.7 Å off its site, and two P have formed a bond of 2.26 Å. At a charge of +2, with one unpaired electron and 66% of the atoms' spin on two P, it has 4 P at 2.75 to 3.26 Å and 2 Na at 3.27 to 3.32 Å, where Sn had 4 P at 2.54 to 2.61 Å and 2 Na at 3.31 Å, and lies 0.3 Å off the site, and one P atom has moved 3.7 Å off its site, and two P have formed a bond of 2.18 Å.", "With self-interaction taken out, the study in r²SCAN traps a hole 1.74 eV from the valence-band top, at a charge of −2. Methods can differ by half an eV or more on such a carrier, even on one structure.", "That near the valence-band top, and at so high a charge, (+3/+2) may not lie in the gap at all, given the error of the correction for the cell's size."], "on_the_method": {"known_error": "This sort of defect wasn't checked systematically, but donors' levels deeper than 0.1 eV were 0.4 eV from measured ones on average, and anion vacancies' 0.2 eV."}}, "run_times": {"this_property": ["Our DFT code, r²SCAN DFPT permittivity and Born charges with their ground state (36 atoms, 45 k-points, further k-points of its own for the field's response): 3.0 min on 16 vCPUs (Intel Xeon).", "Our DFT code, RPA@r²SCAN dielectric matrix at one q-point with its ground state (36 atoms, 3 k-points, 4,078 empty bands, 100 eV screening cutoff): 8.9 min on 16 vCPUs (Intel Xeon).", "Our DFT code, DD-RSH-CAM single point (36 atoms, 6 k-points): 2.1 min on 32 vCPUs (Intel Xeon).", "Our DFT code, DD-RSH-CAM's screened stand-in single point with band energies (36 atoms, 6 k-points, bands at 2 k-points): 2.5 min on 32 vCPUs (Intel Xeon).", "Our DFT code, r²SCAN single point (36 atoms, 12 k-points): 25 s on 4 vCPUs (AMD EPYC).", "Our DFT code, r²SCAN single point (36 atoms, 48 k-points): 17 s on 16 vCPUs (AMD EPYC).", "Our DFT code, r²SCAN single point with band energies, 3 runs (36 atoms): from 10 s (24 k-points, bands at 4 k-points) to 27 s (12 k-points, bands at 59 k-points) on 16 vCPUs (AMD EPYC), summing to 57 s.", "Our DFT code, HSE06 single point with band energies (36 atoms, 6 k-points, bands at 2 k-points): 2.8 min on 32 vCPUs (Intel Xeon).", "Our DFT code, r²SCAN DFPT Γ-point phonons, permittivity and Born charges with their ground state (36 atoms, 16 k-points, further k-points of its own for the field's response): 3.0 min on 16 vCPUs (AMD EPYC).", "pydefect, finite-size charge corrections, 39 runs: 2 to 5 s each on 4 vCPUs, summing to 87 s.", "Its runs, timed or not, include those on the perfect crystal, and the semilocal search for the defect's structures."]}}